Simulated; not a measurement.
{"material": "amorphous SiO₂/largely crystalline HfO₂ with an oxide layer of 50% Ho and 50% W", "family": "dipole layers between amorphous silica and largely crystalline hafnia", "design": {"dopant": "W", "codopant": "Ho", "share": 50}, "added_cations_1e14_per_cm2": {"Ho": 3.63, "W": 3.63}, "method": "Learned potentials made this structure. NEP89 quenched the two films, and PET-MAD relaxed them, and then, with every mass set to 25 u, melted the middle of the stack at 5000 K, held it at 3200 K for 4.5 ps, cooled it to 1400 K in 9 ps and then to 100 K, and relaxed it. r²SCAN in our DFT code at 500 eV (PAW, Γ point, dipole correction) then relaxed it for up to 12 steps, towards 0.12 eV/Å. Atoms tagged 0 stayed where the potentials put them, and those tagged 2 moved as one body. The undoped stacks' and crystalline oxides' values were calculated beforehand in our DFT code, with the same PAW files. A threshold shift is the vacuum step of a blank, which is the same stack with a layer of HfO₂, less this stack's. The learned potential is poor for open 4f shells, so it melted Y in place of Ho, and only the DFT relaxation tells the two apart. There Ho is trivalent, with its 4f electrons held in the core, so their levels are left out of the gap.", "check_against_measurements": "This method missed its check: for six elements, differences between mean shifts were 0.32 V off, where 0.25 was allowed and predicting no change gives 0.44. That supports a large change's direction, and not its size. The other quantities are unchecked. No measured shift was compared for Ho. No measured shift was compared for W.", "limits": "There is no silicon channel, gate metal or fixed charge, and the layer was put at the interface by hand. The potentials have no explicit long-range electrostatics. PET-MAD's energies favour large dipoles more than r²SCAN's do, so it probably exaggerates differences between layers. The slab's free faces can set its gap. The melt's height is fixed by an assumed volume for each oxide, which the added thickness mostly repeats.", "note": "This is one small glass. Its step scatters from glass to glass by 0.6 to 1.2 V, depending on the layer, so only the mean of many is a prediction. A state's shares are as our DFT code divides it among the atoms, and another division would give other shares.", "caution": "Some of these results are doubtful; see the notes after them.", "zero_of_the_shifts": "The blank only adds HfO₂ to HfO₂, which should shift nothing, yet its vacuum step lies 0.26 ± 0.05 V from that of the stack with no layer, for an unknown cause. So the zero of these shifts is unsure by about that much, and those from the blank were mostly more negative than the measured ones. This layer's mean shift is negative from the blank and positive from the stack with no layer, so the calculation doesn't show which way it moves a threshold.", "threshold_shift_of_all_cells_V": {"mean": -0.226, "standard_error": 0.082, "cells": 126, "mean_from_the_stack_with_no_layer": 0.037}, "r2SCAN": {"vacuum_step_hafnia_less_silica_eV": -2.534, "slab_gap_eV": 2.312, "highest_filled_state_shares": {"O": 0.95, "Si": 0.05, "Hf": 0.0, "Ho": 0.0, "W": 0.0}, "lowest_empty_state_shares": {"O": 0.38, "Si": 0.0, "Hf": 0.05, "Ho": 0.01, "W": 0.56}, "threshold_shift_V": 1.507, "largest_force_left_eV_per_angstrom": 0.078, "dopants": {"Ho": {"effective_coordination_number": 4.59, "oxygen_bond_angstrom": 2.237, "share_of_its_oxygens_on_Si": 0.35, "share_of_its_oxygens_on_Hf": 0.41}, "W": {"effective_coordination_number": 4.33, "oxygen_bond_angstrom": 1.815, "share_of_its_oxygens_on_Si": 0.11, "share_of_its_oxygens_on_Hf": 0.47}}, "Si_O_Si_bridges": 43, "oxygens_on_one_Si": 10, "O_O_bonds": 0}, "structure_from_the_learned_potentials": {"cell_angstrom": [10.5, 10.5, 30.0], "elements": "O Si O Si O O O O O O Si O Si O O O O Si O Si O O O Si O O Si O O O O Si Si Si O O Si O Si O O O O O O O Si Si Si O Si O Si Si O Si O O O O Si O Si Si O O O O O O Si O O Hf O O O O O O O Hf O O Hf O O Hf Hf Hf Hf O O O O O Hf O O O O O Hf O Hf Hf Hf O Hf O Hf Hf O O O Hf O Hf Hf O O O O Hf O O O O O O Hf O O Hf O O Hf O O Hf Hf O O O O O O O O O Ho W Ho O O O O W O O O O O Ho O Ho W O O W", "tags": "10001100010110110101101110011001111100011100111000100111100001000000010011211212221112221112221121211221212112211211211221221222211222112112221111111111111111111111111111", "positions_angstrom": [[1.283, 2.781, 10.505], [8.499, 0.38, 6.45], [6.005, 5.307, 8.042], [9.253, 5.872, 6.985], [7.02, 9.716, 11.964], [6.979, 3.696, 9.928], [2.183, 1.842, 8.231], [8.112, 10.235, 7.893], [0.698, 2.908, 6.311], [6.837, 8.729, 8.981], [9.8, 2.844, 7.158], [7.59, 7.282, 10.761], [0.976, 1.696, 9.334], [5.594, 0.103, 7.424], [2.958, 4.013, 12.097], [6.988, 2.049, 12.052], [1.512, 9.627, 7.9], [6.494, 8.172, 11.635], [10.091, 1.973, 8.494], [8.249, 7.915, 9.363], [4.379, 3.949, 9.796], [7.318, 10.379, 5.438], [6.533, 0.779, 9.902], [4.214, 4.617, 11.272], [5.033, 8.498, 10.943], [7.854, 5.862, 6.153], [1.434, 7.113, 6.136], [1.536, 9.192, 17.241], [2.704, 8.264, 9.887], [1.994, 0.681, 5.87], [9.397, 4.352, 7.524], [10.111, 9.987, 10.819], [3.134, 8.758, 17.219], [1.631, 3.085, 12.043], [0.15, 9.337, 12.158], [2.762, 9.765, 14.555], [5.011, 2.874, 6.235], [5.503, 6.865, 5.935], [4.252, 7.87, 5.943], [8.978, 0.657, 11.026], [3.012, 7.936, 12.635], [0.833, 0.294, 10.094], [9.069, 6.907, 8.249], [4.816, 9.271, 5.227], [9.478, 8.859, 9.829], [3.905, 6.15, 10.975], [7.004, 3.613, 11.564], [2.5, 8.381, 8.291], [2.096, 2.129, 6.626], [8.59, 2.023, 6.428], [3.623, 7.731, 11.134], [5.71, 4.23, 5.654], [5.738, 3.947, 8.919], [9.627, 4.774, 12.979], [8.344, 4.355, 12.075], [7.399, 0.656, 11.316], [0.35, 3.709, 12.78], [1.685, 7.072, 7.756], [0.053, 6.23, 6.017], [9.991, 10.393, 6.144], [1.025, 9.971, 6.37], [5.615, 4.329, 12.069], [6.66, 10.376, 8.606], [6.28, 5.552, 6.442], [3.852, 8.416, 7.41], [5.303, 1.534, 5.353], [3.381, 3.003, 6.201], [5.571, 2.79, 7.78], [1.128, 8.597, 5.541], [6.386, 2.842, 18.968], [5.718, 0.02, 5.801], [2.946, 6.941, 5.45], [1.129, 0.136, 21.152], [8.172, 9.379, 19.196], [6.424, 9.217, 22.953], [1.093, 6.774, 15.859], [1.288, 7.888, 20.756], [6.421, 3.97, 22.954], [9.87, 5.308, 19.264], [8.174, 3.644, 24.765], [8.174, 8.895, 24.766], [4.672, 5.084, 23.248], [7.308, 1.091, 16.304], [9.988, 0.086, 19.198], [9.836, 1.423, 20.678], [9.922, 9.218, 22.95], [1.18, 1.202, 24.713], [8.172, 10.333, 23.24], [4.706, 4.143, 19.294], [2.847, 1.664, 20.734], [8.069, 4.111, 19.395], [9.926, 1.243, 22.759], [4.674, 1.202, 24.712], [2.92, 3.971, 22.955], [4.671, 2.637, 20.777], [6.407, 8.248, 19.104], [4.674, 10.332, 23.241], [4.768, 0.128, 21.113], [1.171, 3.642, 24.773], [3.098, 8.276, 18.862], [1.247, 4.364, 17.73], [6.423, 6.494, 22.763], [2.922, 7.748, 24.344], [8.15, 5.395, 21.1], [2.922, 2.495, 24.34], [10.293, 7.972, 16.724], [9.923, 2.497, 24.341], [6.377, 0.275, 18.995], [1.212, 9.477, 19.432], [1.168, 8.895, 24.767], [1.173, 5.082, 23.247], [9.967, 6.803, 20.612], [8.112, 0.106, 21.015], [2.925, 1.248, 22.753], [10.094, 8.058, 18.88], [3.07, 6.763, 20.579], [4.668, 3.642, 24.768], [6.462, 6.801, 20.632], [4.78, 9.472, 19.444], [9.926, 3.967, 22.954], [8.166, 1.205, 24.71], [1.264, 5.299, 20.881], [1.179, 6.454, 24.717], [1.171, 10.334, 23.24], [4.361, 3.703, 17.338], [2.927, 6.498, 22.76], [2.921, 9.222, 22.958], [9.922, 6.494, 22.763], [8.174, 6.454, 24.718], [8.697, 6.634, 16.609], [6.406, 1.526, 20.637], [6.421, 1.244, 22.754], [4.674, 8.891, 24.766], [6.424, 7.746, 24.345], [4.67, 7.942, 20.876], [8.138, 2.662, 20.837], [9.923, 7.75, 24.342], [4.642, 5.386, 21.103], [8.28, 7.907, 20.7], [6.421, 2.496, 24.338], [8.175, 5.084, 23.245], [4.673, 6.451, 24.722], [2.872, 0.303, 19.306], [2.692, 3.327, 19.48], [3.404, 5.763, 18.855], [9.047, 4.51, 14.539], [9.945, 2.863, 19.092], [6.094, 7.441, 13.007], [8.646, 0.548, 14.081], [3.669, 7.56, 16.25], [0.786, 7.957, 13.548], [8.044, 10.159, 15.414], [5.422, 1.615, 17.096], [8.559, 9.396, 17.21], [4.303, 9.907, 17.316], [0.991, 2.653, 20.944], [6.52, 9.351, 14.955], [0.884, 3.997, 19.436], [9.723, 8.882, 15.066], [8.137, 3.976, 17.284], [6.438, 5.396, 19.179], [10.177, 6.253, 12.893], [6.392, 5.375, 15.51], [2.902, 5.426, 16.794], [2.09, 1.753, 12.923], [4.674, 8.31, 14.276], [8.044, 5.127, 15.934], [4.199, 1.633, 15.143], [1.474, 1.526, 15.755], [2.614, 1.058, 14.574]]}, "structure_after_r2SCAN": {"cell_angstrom": [10.5, 10.5, 30.0], "elements": "O Si O Si O O O O O O Si O Si O O O O Si O Si O O O Si O O Si O O O O Si Si Si O O Si O Si O O O O O O O Si Si Si O Si O Si Si O Si O O O O Si O Si Si O O O O O O Si O O Hf O O O O O O O Hf O O Hf O O Hf Hf Hf Hf O O O O O Hf O O O O O Hf O Hf Hf Hf O Hf O Hf Hf O O O Hf O Hf Hf O O O O Hf O O O O O O Hf O O Hf O O Hf O O Hf Hf O O O O O O O O O Ho W Ho O O O O W O O O O O Ho O Ho W O O W", "tags": "10001100010110110101101110011001111100011100111000100111100001000000010011211212221112221112221121211221212112211211211221221222211222112112221111111111111111111111111111", "positions_angstrom": [[1.252, 2.861, 10.468], [8.499, 0.38, 6.45], [6.005, 5.307, 8.042], [9.253, 5.872, 6.985], [7.11, 9.725, 11.935], [6.976, 3.69, 9.918], [2.183, 1.842, 8.231], [8.112, 10.235, 7.893], [0.698, 2.908, 6.311], [6.836, 8.735, 8.999], [9.8, 2.844, 7.158], [7.619, 7.29, 10.749], [0.979, 1.73, 9.324], [5.594, 0.103, 7.424], [2.918, 4.15, 12.063], [6.996, 2.053, 12.04], [1.512, 9.627, 7.9], [6.551, 8.196, 11.629], [10.091, 1.973, 8.494], [8.265, 7.927, 9.35], [4.377, 3.946, 9.796], [7.318, 10.379, 5.438], [6.531, 0.783, 9.899], [4.235, 4.648, 11.25], [5.047, 8.581, 11.035], [7.854, 5.862, 6.153], [1.434, 7.113, 6.136], [1.491, 9.348, 17.022], [2.736, 8.269, 9.885], [1.994, 0.681, 5.87], [9.397, 4.352, 7.524], [10.129, 10.031, 10.771], [3.088, 8.922, 16.998], [1.619, 3.175, 11.991], [0.174, 9.398, 12.114], [2.88, 9.871, 14.441], [5.011, 2.874, 6.235], [5.503, 6.865, 5.935], [4.252, 7.87, 5.943], [9.003, 0.708, 10.962], [3.017, 7.885, 12.618], [0.873, 0.331, 10.088], [9.069, 6.907, 8.249], [4.816, 9.271, 5.227], [9.492, 8.888, 9.802], [4.043, 6.195, 10.922], [7.003, 3.607, 11.544], [2.5, 8.381, 8.291], [2.096, 2.129, 6.626], [8.59, 2.023, 6.428], [3.663, 7.747, 11.119], [5.71, 4.23, 5.654], [5.738, 3.947, 8.919], [9.626, 4.847, 12.87], [8.349, 4.364, 12.007], [7.432, 0.676, 11.285], [0.347, 3.763, 12.782], [1.685, 7.072, 7.756], [0.053, 6.23, 6.017], [9.991, 10.393, 6.144], [1.025, 9.971, 6.37], [5.609, 4.304, 12.073], [6.66, 10.376, 8.606], [6.28, 5.552, 6.442], [3.852, 8.416, 7.41], [5.303, 1.534, 5.353], [3.381, 3.003, 6.201], [5.571, 2.79, 7.78], [1.128, 8.597, 5.541], [6.342, 3.031, 18.748], [5.718, 0.02, 5.801], [2.946, 6.941, 5.45], [1.081, 0.341, 20.92], [8.139, 9.562, 18.981], [6.374, 9.433, 22.719], [1.035, 6.912, 15.682], [1.246, 8.091, 20.536], [6.372, 4.186, 22.721], [9.818, 5.503, 19.035], [8.125, 3.86, 24.532], [8.124, 9.111, 24.532], [4.622, 5.3, 23.014], [7.308, 1.253, 16.12], [9.947, 0.286, 18.97], [9.787, 1.627, 20.438], [9.873, 9.434, 22.716], [1.131, 1.418, 24.479], [8.123, 10.549, 23.006], [4.655, 4.333, 19.052], [2.803, 1.859, 20.497], [8.015, 4.304, 19.174], [9.876, 1.459, 22.525], [4.625, 1.418, 24.478], [2.87, 4.187, 22.721], [4.624, 2.832, 20.541], [6.373, 8.441, 18.886], [4.624, 10.548, 23.007], [4.717, 0.328, 20.882], [1.121, 3.858, 24.539], [3.046, 8.461, 18.648], [1.205, 4.556, 17.503], [6.373, 6.71, 22.529], [2.873, 7.964, 24.111], [8.102, 5.597, 20.873], [2.872, 2.711, 24.106], [10.244, 8.133, 16.524], [9.874, 2.713, 24.107], [6.316, 0.47, 18.759], [1.168, 9.671, 19.209], [1.119, 9.111, 24.533], [1.123, 5.298, 23.014], [9.921, 7.0, 20.382], [8.064, 0.304, 20.783], [2.876, 1.464, 22.519], [10.039, 8.256, 18.685], [3.024, 6.958, 20.332], [4.619, 3.858, 24.535], [6.412, 6.999, 20.397], [4.737, 9.658, 19.215], [9.876, 4.183, 22.72], [8.116, 1.421, 24.476], [1.216, 5.506, 20.64], [1.129, 6.67, 24.483], [1.122, 10.55, 23.006], [4.317, 3.873, 17.119], [2.878, 6.714, 22.527], [2.872, 9.438, 22.724], [9.873, 6.71, 22.529], [8.125, 6.67, 24.484], [8.614, 6.828, 16.488], [6.355, 1.72, 20.4], [6.371, 1.46, 22.52], [4.624, 9.107, 24.532], [6.374, 7.962, 24.111], [4.619, 8.14, 20.643], [8.089, 2.858, 20.614], [9.874, 7.966, 24.108], [4.586, 5.59, 20.87], [8.234, 8.101, 20.49], [6.371, 2.712, 24.104], [8.125, 5.3, 23.012], [4.623, 6.667, 24.488], [2.827, 0.495, 19.077], [2.64, 3.524, 19.27], [3.35, 5.955, 18.605], [9.004, 4.741, 14.428], [9.9, 3.054, 18.849], [6.176, 7.451, 13.002], [8.673, 0.716, 13.909], [3.636, 7.683, 16.088], [0.796, 7.964, 13.416], [8.037, 10.321, 15.218], [5.444, 1.791, 16.896], [8.543, 9.576, 17.013], [4.266, 10.059, 17.102], [0.935, 2.856, 20.719], [6.507, 9.529, 14.76], [0.833, 4.191, 19.198], [9.686, 8.988, 14.866], [8.04, 4.154, 17.081], [6.39, 5.591, 18.959], [10.216, 6.302, 12.692], [6.284, 5.62, 15.365], [2.876, 5.58, 16.553], [2.128, 1.839, 12.829], [4.709, 8.376, 14.166], [7.94, 5.351, 15.772], [4.279, 1.795, 14.966], [1.581, 1.602, 15.672], [2.698, 1.16, 14.459]]}, "notes_on_the_results": {"known_limit": "Where our DFT code holds a lanthanide's 4f shell in the core, it uses pslibrary's PAW files with an added f projector. That projector was set by agreement with VASP, so a repeat in VASP isn't wholly independent. "}, "run_times": ["melt and quench of 2 cells with the learned potential PET-MAD, 64 runs (170 atoms): 2,266 to 6,085 s each on 4 vCPUs (AMD EPYC, Intel Xeon).", "r²SCAN relaxation in our DFT code, 127 runs (170 atoms): 151 to 2,371 s each on 16 vCPUs (AMD EPYC, Intel Xeon).", "HSE06 single point in our DFT code, 4 runs (170 atoms): 523 to 592 s each on 16 vCPUs (AMD EPYC)."]}